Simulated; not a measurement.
{"formula": "RbZn2NpCl8", "space_group": "R-3", "property": "band gap", "method": {"name": "HSE06, without phonons or spin–orbit coupling", "program": "dft", "known_error": "We have no test on such magnets, and in our tests on four magnetic dioxides of actinides HSE06 missed the measured gap by 0.3 eV on average."}, "notes": ["Spin–orbit coupling, which is left out, splits a partly filled f shell, and may change this gap markedly.", "Coordinates of k are in the reciprocal axes of the conventional cell.", "The remaining notes are on the crystal's structure and ground state.", "A partly filled 5f shell has several states in r²SCAN, and a calculation can end in one that is up to 0.1 eV per atom above the lowest, with another gap and another ranking of the magnetic orders.", "The ground state's moments on neptunium are the spins alone, without the orbital moments that spin–orbit coupling brings. The real moments on neptunium, and their order, may be quite different, or they may vanish.", "r²SCAN puts the filled 5f levels of neptunium too high and the empty ones too low, so the real gap may be much wider than r²SCAN's, as it was by 1.5 to 2 eV in our tests of three dioxides.", "r²SCAN+rVV10 can choose the wrong magnetic order, or give one to a crystal that really has none."], "caution": "The crystal's structure or ground state is in some doubt; see the notes after the results.", "values": {"band_gap_eV": 3.88, "gap_type": "direct", "valence_top_at": "zone-boundary point k = (0, 0.5, 1)", "conduction_bottom_at": "zone-boundary point k = (0, 0.5, 1)", "least_direct_gap_eV": 3.88, "band_gap_with_spin_orbit_eV": null}, "structure": {"cell": {"a": 6.353, "c": 27.84}, "sites": [["Rb", "3a", 0, 0, 0], ["Zn", "6c", 0, 0, 0.2569], ["Np", "3b", 0, 0, 0.5], ["Cl", "6c", 0, 0, 0.3351], ["Cl", "18f", 0.0104, 0.3536, 0.5587]], "relaxed_in": "r²SCAN+rVV10", "starting_structure": "a calculated one from the Alexandria database"}, "ground_state": {"method": "r²SCAN+rVV10", "program": "dft", "energy_above_hull_meV_per_atom": 55, "band_gap_eV": 1.94, "band_gap_with_spin_orbit_eV": 1.89, "magnetic_order": "ferromagnetic", "kind_of_order_is_decided_in_this_method": false}, "notes_on_the_results": {"notes": ["Both edges belong to the majority spin.", "The valence bands are as high at Γ, to within 0.01 eV.", "HSE06 with spin–orbit coupling isn't set up here for magnets. The change that the coupling makes in r²SCAN+rVV10 would leave a gap of 3.83 eV, but what it does to this partly filled shell there needn't hold in HSE06.", "The remaining notes are on the crystal's structure and ground state.", "The magnetic order is undecided, since the lowest states are too close to rank with confidence."]}, "run_times": {"this_property": ["HSE06 single point with band energies, 2 runs (12 atoms, 25 k-points, bands at 4 k-points, spin-polarised): 2.5 to 2.9 min each on 16 vCPUs (Intel Xeon).", "PBEsol+U single point, 2 runs (12 atoms, 16 k-points, spin-polarised): 7 to 75 s each on 4 vCPUs (Intel Xeon).", "PBEsol+U search for the lowest filling of the orbitals (12 atoms, 16 k-points, spin-polarised, light settings): 31 s on 4 vCPUs (Intel Xeon).", "Together these used 94 vCPU-minutes."]}}